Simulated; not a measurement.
{"formula": "NpHBr5", "space_group": "C2/c", "property": "magnetic ground state among collinear orders", "method": {"name": "r²SCAN+rVV10", "program": "dft", "known_error": "On compounds of Ce, Yb and the actinides in our tests, it told rightly whether a magnet has a net moment or is an antiferromagnet in 29 of 41, and gave moments to 30 of 43 that have no magnetic order."}, "notes": ["The moments are spins alone, and a site's is that within a sphere whose radius is about 0.4 of its atom's shortest bond.", "A label such as Br1 counts that element's sites, in the structure's order.", "The values with spin–orbit coupling rest on a further run, with no atom moved and the spins started along c. All the others leave it out. A small change in an actinide's spin doesn't show that the coupling matters little.", "A partly filled 5f shell has several states in r²SCAN, and a calculation can end in one that is up to 0.1 eV per atom above the lowest, with another gap and another ranking of the magnetic orders.", "The moments on neptunium are the spins alone, without the orbital moment, which opposes the spin and is usually as large or larger. The real moments on neptunium, and their order, may be quite different, or they may vanish.", "r²SCAN puts the filled 5f levels of neptunium too high and the empty ones too low, so the real gap may be much wider than r²SCAN's, as it was by 1.5 to 2 eV in our tests of three dioxides."], "caution": "Some of these results are doubtful; see the notes after them.", "structure": {"cell": {"a": 7.159, "b": 13.198, "c": 9.533, "beta": 107.25}, "sites": [["Np", "4c", 0.25, 0.25, 0], ["H", "4e", 0, 0.149, 0.25], ["Br", "4e", 0, 0.65, 0.25], ["Br", "8f", 0.0596, 0.1422, 0.4365], ["Br", "8f", 0.2013, 0.4041, 0.1639]], "relaxed_in": "r²SCAN+rVV10", "starting_structure": "a calculated one from the Alexandria database"}, "values": {"magnetic_order": "ferromagnetic", "kind_of_order_is_decided_in_this_method": false, "net_moment_μB_per_formula_unit": 3.0, "magnetisation_T": 0.16, "site_moments_μB": {"Np": 2.95, "Br1": -0.03, "Br3": -0.06}, "with_spin_orbit": {"sizes_of_spin_moments_μB": {"Np": 2.8}, "net_spin_moment_μB_per_formula_unit": 2.88}, "without_it_on_the_same_k_points": {"sizes_of_spin_moments_μB": {"Np": 2.95}, "net_spin_moment_μB_per_formula_unit": 3.0}, "list_of_orders": [{"order": "spins opposed in none of the Np–Np pairs at 5.04 Å, none at 6.76 Å and all at 7.51 Å", "energy_meV_per_magnetic_atom": -0.2}, {"order": "spins opposed in none of the Np–Np pairs at 5.04 Å, all at 6.76 Å and half at 7.51 Å", "energy_meV_per_magnetic_atom": -0.1}, {"order": "parallel spins", "energy_meV_per_magnetic_atom": 0}, {"order": "spins opposed in half of the Np–Np pairs at 5.04 Å, half at 6.76 Å and all at 7.51 Å", "energy_meV_per_magnetic_atom": 1.2}, {"order": "spins opposed in all of the Np–Np pairs at 5.04 Å, none at 6.76 Å and half at 7.51 Å", "energy_meV_per_magnetic_atom": 2.5}]}, "ground_state": {"method": "r²SCAN+rVV10", "program": "dft", "energy_above_hull_meV_per_atom": 30}, "notes_on_the_results": {"notes": ["By their coarse meshes of k-points, the list's energies can be several meV off.", "The magnetic order is undecided, since the lowest states are too close to rank with confidence. One of them has opposed spins and no net moment, and the values are for another.", "No state is clearly lower than this one, of those found from 16 collinear starts. The list's distances and energies, per Np, are from rougher runs with fewer k-points, on the structure relaxed from parallel spins. With the full k-points, and relaxed only where that promised a gain, the best other state lies 0.1 meV per Np lower. That is so slight that parallel spins are shown by convention. In the rougher runs, an opposed order at +2.6 meV per Np has a gap in r²SCAN+rVV10 that is 0.29 eV wider than parallel spins'. The list leaves out further states, from +1.3 up."]}}